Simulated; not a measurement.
{"formula": "Hf2ON2", "space_group": "P1", "property": "electronic permittivity and Born charges", "method": {"name": "HSE06 perturbation theory, with the ions held, on the structure from r²SCAN", "program": "dft", "known_error": "In our tests of HSE06 on 19 crystals without moments, the electronic permittivity was typically 2% from the measured one, and at worst 35% too low."}, "notes": ["The indices and the reflectance, at normal incidence, hold well below the gap and above the vibrations, and the polarisability is by Clausius and Mossotti's relation. A single permittivity is a mean over directions, and the single index and the reflectance follow from the mean electronic permittivity. The principal indices are listed lowest first, and the birefringence is their spread.", "Tensors have x along a and y in the plane of a and b, and a Born tensor is that of the atom at its site's listed position, with a row for each direction of the field. An element's sites are numbered in the structure's order.", "The structure's stability wasn't tested in HSE06.", "The values leave out spin–orbit coupling.", "The remaining notes are on the crystal's structure and ground state.", "The gap in r²SCAN is typically 20 to 30% too narrow, by our tests."], "structure": {"cell": {"a": 8.683, "b": 8.705, "c": 8.712, "alpha": 109.57, "beta": 109.33, "gamma": 109.35}, "sites": [["Hf", "1a", 0, 0, 0], ["Hf", "1a", 0.0003, 0.4916, 0.4921], ["Hf", "1a", 0.0369, 0.7438, 0.2164], ["Hf", "1a", 0.2193, 0.9604, 0.6694], ["Hf", "1a", 0.2466, 0.1957, 0.4626], ["Hf", "1a", 0.2621, 0.709, 0.9718], ["Hf", "1a", 0.2957, 0.469, 0.247], ["Hf", "1a", 0.4788, 0.6843, 0.717], ["Hf", "1a", 0.5048, 0.4331, 0.934], ["Hf", "1a", 0.5065, 0.9269, 0.4266], ["Hf", "1a", 0.5469, 0.2432, 0.2115], ["Hf", "1a", 0.7193, 0.9617, 0.1769], ["Hf", "1a", 0.7478, 0.7153, 0.4523], ["Hf", "1a", 0.7673, 0.216, 0.962], ["Hf", "1a", 0.79, 0.4543, 0.7489], ["Hf", "1a", 0.9704, 0.184, 0.7107], ["O", "1a", 0.0179, 0.7496, 0.9455], ["O", "1a", 0.2104, 0.4401, 0.4549], ["O", "1a", 0.2755, 0.7613, 0.7341], ["O", "1a", 0.2937, 0.2071, 0.2332], ["O", "1a", 0.4782, 0.1553, 0.9281], ["O", "1a", 0.5274, 0.4521, 0.6781], ["O", "1a", 0.7383, 0.4704, 0.4967], ["O", "1a", 0.9931, 0.9317, 0.7363], ["N", "1a", 0.026, 0.4436, 0.721], ["N", "1a", 0.0301, 0.253, 0.9959], ["N", "1a", 0.2245, 0.2214, 0.703], ["N", "1a", 0.2389, 0.6622, 0.1839], ["N", "1a", 0.3023, 0.9864, 0.4774], ["N", "1a", 0.4758, 0.9847, 0.1961], ["N", "1a", 0.4913, 0.6747, 0.9689], ["N", "1a", 0.5161, 0.479, 0.1885], ["N", "1a", 0.5269, 0.72, 0.5061], ["N", "1a", 0.7078, 0.1802, 0.6895], ["N", "1a", 0.7224, 0.9386, 0.9143], ["N", "1a", 0.7707, 0.95, 0.4288], ["N", "1a", 0.7838, 0.4858, 0.0023], ["N", "1a", 0.8016, 0.2511, 0.2367], ["N", "1a", 0.9848, 0.6998, 0.4229], ["N", "1a", 0.9875, 0.9756, 0.2339]], "relaxed_in": "r²SCAN", "starting_structure": "a calculated one from the Materials Project"}, "values": {"electronic_permittivity": 5.98, "refractive_index": 2.45, "principal_refractive_indices": [2.426, 2.45, 2.462], "birefringence": 0.036, "reflectance_below_the_gap": 0.176, "electronic_polarisability_Å3_per_formula_unit": 9.46, "electronic_permittivity_tensor": [[5.92, 0.03, -0.04], [0.03, 6.04, 0.04], [-0.04, 0.04, 5.98]], "born_charges_e": [{"site": "Hf1", "mean": 4.96, "tensor": [[4.58, -0.36, 0.4], [-0.22, 5.52, -1.11], [0.07, -1.22, 4.8]]}, {"site": "Hf2", "mean": 4.91, "tensor": [[4.55, 0, 0.55], [0.08, 4.87, -0.16], [0.7, -0.16, 5.29]]}, {"site": "Hf3", "mean": 4.72, "tensor": [[4.53, -0.01, -0.46], [0.23, 4.32, 0.54], [-0.05, 0.53, 5.29]]}, {"site": "Hf4", "mean": 4.88, "tensor": [[4.39, 0.18, 0.12], [0.25, 5.41, 0.53], [-0.09, 0.4, 4.84]]}, {"site": "Hf5", "mean": 5.01, "tensor": [[3.68, -0.09, 0.09], [-0.23, 5.5, -0.08], [0.07, 0.04, 5.86]]}, {"site": "Hf6", "mean": 5.17, "tensor": [[5.61, 0.96, 0.18], [1.05, 3.93, 0.49], [-0.15, 0.3, 5.98]]}, {"site": "Hf7", "mean": 4.99, "tensor": [[4.64, 0.32, 0.67], [0.07, 5.63, 0.78], [0.57, 0.72, 4.72]]}, {"site": "Hf8", "mean": 5.25, "tensor": [[4.27, 0.69, -0.43], [0.63, 4.98, -0.15], [-0.4, -0.23, 6.49]]}, {"site": "Hf9", "mean": 4.85, "tensor": [[4.72, -0.38, 0.1], [-0.53, 4.9, -0.17], [0.11, -0.21, 4.93]]}, {"site": "Hf10", "mean": 4.78, "tensor": [[5.37, 0.09, 0.53], [0.01, 4.04, 0.14], [0.65, 0.3, 4.92]]}, {"site": "Hf11", "mean": 5.08, "tensor": [[5.4, -0.83, -0.22], [-0.81, 5.89, 0.05], [-0.24, 0.1, 3.95]]}, {"site": "Hf12", "mean": 4.71, "tensor": [[5.14, 0.53, -0.63], [0.55, 4.5, -0.51], [-0.3, -0.42, 4.48]]}, {"site": "Hf13", "mean": 5.08, "tensor": [[5.88, -0.51, 0.29], [-0.33, 5.31, 0.9], [0.34, 0.94, 4.04]]}, {"site": "Hf14", "mean": 5.05, "tensor": [[5.08, -0.37, -0.85], [-0.46, 5.55, -1.03], [-0.7, -0.96, 4.51]]}, {"site": "Hf15", "mean": 4.82, "tensor": [[5.14, 0.22, -0.75], [0.41, 4.86, -0.09], [-0.77, -0.29, 4.46]]}, {"site": "Hf16", "mean": 4.72, "tensor": [[5.34, -0.21, -0.23], [-0.41, 4.45, 0.32], [-0.53, 0.42, 4.38]]}, {"site": "O1", "mean": -2.92, "tensor": [[-2.99, 0.6, 0.26], [0.42, -3.34, -0.53], [0.04, -0.09, -2.42]]}, {"site": "O2", "mean": -2.89, "tensor": [[-3.33, -0.06, 0.25], [-0.16, -2.85, -0.17], [0.05, -0.06, -2.48]]}, {"site": "O3", "mean": -2.84, "tensor": [[-2.83, 0.29, -0.27], [0.34, -3.05, 0.49], [-0.31, 0.34, -2.64]]}, {"site": "O4", "mean": -2.95, "tensor": [[-3.46, -0.51, -0.19], [-0.12, -2.99, 0.26], [-0.02, 0.35, -2.4]]}, {"site": "O5", "mean": -2.87, "tensor": [[-2.71, 0.13, -0.4], [-0.05, -2.35, -0.08], [-0.41, -0.04, -3.56]]}, {"site": "O6", "mean": -2.86, "tensor": [[-3.19, 0.31, -0.32], [0.44, -2.79, -0.23], [-0.07, -0.21, -2.6]]}, {"site": "O7", "mean": -2.84, "tensor": [[-2.42, 0.12, 0.23], [0.22, -2.91, 0.46], [-0.04, 0.44, -3.21]]}, {"site": "O8", "mean": -2.87, "tensor": [[-2.82, -0.14, 0.42], [-0.34, -2.41, 0.26], [0.74, 0.05, -3.38]]}, {"site": "N1", "mean": -3.5, "tensor": [[-3.02, -0.1, -0.2], [-0.49, -3.98, 0.16], [0.04, 0.05, -3.5]]}, {"site": "N2", "mean": -3.48, "tensor": [[-3.4, -0.16, -0.61], [-0.25, -3.32, -0.28], [-0.47, 0.19, -3.72]]}, {"site": "N3", "mean": -3.44, "tensor": [[-3.91, -0.37, -0.02], [-0.02, -2.92, -0.34], [0.18, -0.27, -3.49]]}, {"site": "N4", "mean": -3.48, "tensor": [[-3.61, 0.26, 0.16], [0.43, -3.57, 0.43], [0.09, 0.21, -3.25]]}, {"site": "N5", "mean": -3.46, "tensor": [[-4.27, 0.36, 0.68], [0.12, -3.14, -0.09], [0.16, 0.01, -2.98]]}, {"site": "N6", "mean": -3.51, "tensor": [[-2.87, -0.01, -0.07], [-0.33, -4.63, -0.12], [-0.1, -0.08, -3.04]]}, {"site": "N7", "mean": -3.56, "tensor": [[-3.57, 0.29, 0.47], [0.31, -4.05, -0.28], [0.39, -0.2, -3.05]]}, {"site": "N8", "mean": -3.48, "tensor": [[-3.38, 0.07, 0.57], [0.11, -3.23, 0], [0.56, -0.12, -3.82]]}, {"site": "N9", "mean": -3.63, "tensor": [[-3.46, -0.51, 0.2], [-0.43, -3.51, 0.42], [0.54, 0.69, -3.91]]}, {"site": "N10", "mean": -3.53, "tensor": [[-2.95, -0.12, -0.11], [0.02, -3.53, -0.42], [0.34, -0.58, -4.11]]}, {"site": "N11", "mean": -3.53, "tensor": [[-3.26, -0.47, -0.32], [-0.51, -3.8, -0.21], [-0.62, -0.55, -3.52]]}, {"site": "N12", "mean": -3.48, "tensor": [[-2.95, -0.01, 0.26], [0.25, -3.64, 0.29], [-0.04, 0.07, -3.84]]}, {"site": "N13", "mean": -3.49, "tensor": [[-3.69, -0.11, 0.08], [-0.05, -3.34, -0.41], [-0.27, -0.56, -3.44]]}, {"site": "N14", "mean": -3.46, "tensor": [[-3.08, -0.22, 0.15], [-0.19, -3.38, -0.52], [0.22, -0.51, -3.93]]}, {"site": "N15", "mean": -3.48, "tensor": [[-3.48, -0.37, 0.14], [-0.19, -3.9, 0.15], [0.13, 0.44, -3.07]]}, {"site": "N16", "mean": -3.42, "tensor": [[-3.68, 0.5, -0.71], [0.17, -3.03, 0.32], [-0.4, 0.18, -3.56]]}]}, "ground_state": {"method": "r²SCAN", "program": "dft", "energy_above_hull_meV_per_atom": 1, "magnetic_order": "none"}, "run_times": {"this_property": ["HSE06 single point (40 atoms, 2×2×2 k-mesh): 70 s on 16 vCPUs (Intel Xeon).", "HSE06 DFPT permittivity and Born charges with their ground state (40 atoms, 2×2×2 k-mesh, further k-points of its own for the field's response): 6.4 min on 32 vCPUs (Intel Xeon).", "Together these used 3.7 vCPU-hours."]}}